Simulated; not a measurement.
{"material": "amorphous Sn₇₇Zn₂₃ oxide", "nominal_atomic_percent": {"O": 63.9, "Sn": 27.8, "Zn": 8.3}, "how_its_cells_were_made": "The learned potential PET-MAD-S 1.6 cooled 6 melts of about 101 atoms (starting temperature 3400 to 3600 K) at 74 to 220 K/ps, with its pressure corrected to DFT's, to 45% of their starting temperature, and then to 300 K in a few ps. VASP, in r²SCAN+rVV10 without spin, then relaxed each glass's atoms and volume at 0 K. Springs kept the hot anions from pairing. So fast a quench leaves more disorder than a real glass has, and the composition may really crystallise or unmix.", "cell": "Number 6 of 6. One cell's values scatter about the glass's.", "atoms_in_the_cell": {"O": 64, "Sn": 28, "Zn": 8}, "structure": {"method": "A learned potential's quench, last relaxed in r²SCAN+rVV10 by our DFT code.", "cubic_cell_side_angstrom": 10.793, "positions_angstrom": {"O": [[1.74, 3.57, 6.5], [8.16, 5.74, 8.31], [8.56, 10.16, 4.32], [10.12, 4.69, 1.57], [10.32, 5.72, 9.97], [9.35, 3.79, 6.8], [4.15, 7.63, 3.59], [1.68, 7.42, 5.0], [1.45, 0.16, 0.03], [7.52, 5.44, 1.45], [6.23, 7.55, 6.62], [6.52, 8.91, 8.84], [3.72, 7.8, 9.42], [1.25, 8.13, 0.19], [7.66, 3.55, 9.92], [10.61, 1.0, 8.16], [6.53, 4.71, 6.35], [1.49, 9.26, 8.32], [8.38, 2.73, 2.24], [7.51, 7.5, 3.41], [4.69, 6.18, 1.17], [2.07, 5.48, 9.59], [5.47, 2.87, 8.0], [8.15, 7.62, 10.16], [3.94, 3.87, 10.19], [4.11, 10.22, 8.55], [3.76, 5.04, 7.51], [6.82, 0.54, 1.57], [5.75, 6.0, 9.42], [7.17, 0.68, 9.66], [5.61, 5.26, 3.82], [0.57, 5.96, 6.79], [8.51, 9.65, 7.34], [6.27, 8.89, 1.0], [8.17, 4.87, 4.11], [1.53, 9.37, 3.21], [3.56, 7.86, 6.51], [3.61, 1.09, 2.32], [0.05, 9.49, 5.82], [5.65, 10.18, 3.5], [9.74, 1.99, 0.22], [3.39, 3.77, 2.66], [9.94, 7.37, 1.39], [8.62, 7.04, 5.96], [3.96, 2.46, 5.22], [10.41, 7.0, 3.76], [0.44, 3.44, 8.73], [1.46, 2.93, 0.73], [4.64, 1.12, 10.64], [6.0, 0.48, 6.62], [3.52, 10.59, 5.22], [0.5, 3.54, 3.7], [2.55, 1.83, 8.9], [8.84, 9.73, 1.39], [9.25, 1.44, 5.67], [6.56, 2.43, 4.43], [0.15, 0.87, 2.67], [9.75, 9.7, 9.81], [10.05, 7.74, 8.05], [5.84, 3.05, 1.34], [1.08, 1.38, 5.33], [1.98, 6.09, 1.97], [3.41, 9.44, 0.99], [3.11, 5.04, 4.8]], "Sn": [[10.47, 2.75, 2.04], [3.9, 5.93, 10.18], [2.22, 3.1, 4.5], [3.78, 2.68, 1.0], [3.77, 5.79, 2.94], [3.05, 8.83, 4.66], [0.68, 1.73, 9.9], [7.49, 9.5, 2.78], [2.52, 3.74, 8.52], [6.77, 3.83, 2.89], [4.96, 10.55, 1.44], [5.14, 0.9, 4.82], [10.54, 7.46, 5.71], [2.49, 6.12, 6.36], [5.33, 1.0, 8.67], [0.02, 2.46, 6.77], [7.94, 7.71, 7.87], [4.85, 8.45, 7.89], [2.53, 9.45, 9.96], [9.01, 6.11, 2.66], [10.23, 7.71, 10.18], [7.6, 2.02, 0.45], [6.63, 4.48, 8.45], [0.93, 7.74, 2.23], [7.78, 9.64, 10.47], [10.42, 0.22, 4.48], [6.92, 6.35, 5.06], [10.45, 9.83, 7.88]], "Zn": [[8.79, 4.88, 10.74], [6.48, 6.89, 0.54], [1.88, 0.07, 1.93], [8.05, 3.22, 5.54], [1.0, 5.01, 0.43], [7.84, 0.09, 6.1], [10.08, 5.13, 8.08], [4.8, 3.98, 5.99]]}}, "density": {"method": "The volume that VASP's r²SCAN+rVV10 gave after the learned potential's quench.", "known_error": "It was 4% from the measured density (root mean square) in 45 oxide glasses and dense films.", "g_per_cm3": 6.43}, "thermal_conductivity": {"method": "Calculated by the harmonic theory of Allen and Feldman, in r²SCAN+rVV10 without spin, by our plane-wave PAW DFT code. That relaxed the cell's atoms again at its volume, to 0.003 eV/Å, and found its force constants by perturbation theory, at 500 eV and Γ. They were interpolated to 4×4×4 wavevectors, with the long-ranged forces of the Born charges. A mode's diffusivity sums its couplings to the others by the heat flux, and we gave that sum's delta function a Gaussian's standard deviation of 1 meV, which is four spacings of the lower half of the modes. The modes have Bose–Einstein statistics, and the structure is frozen at every temperature. Anharmonicity, the long free paths of sound waves, any electrons' heat and a film's interfaces are left out.", "known_error": "It usually reads low, and it failed its check on films. For about 55 bulk oxide glasses at room temperature, it gave a median 0.8 of the measured value, and 0.65 to 1.1 for eight in ten. About a quarter of those were measured as diffusivities, which we multiplied by our own heat capacities. For 19 oxide and nitride films the median was 0.8 too, but that range was 0.5 to 1.6, and it predicted the changes between one laboratory's films no better than assuming none. In–Zn and In–Ga–Zn oxides read 0.45 to 0.75, and no oxide of Hf or Zr could be checked. Other temperatures are nearly unchecked, and the cold values can be much lower still, as Si₃N₄'s was at 100 K.", "at_300_k_w_per_m_k": 0.823, "along_x_y_and_z_at_300_k_w_per_m_k": [0.861, 0.799, 0.811], "by_temperature_w_per_m_k": {"100 K": 0.451, "150 K": 0.599, "200 K": 0.702, "250 K": 0.773, "300 K": 0.823, "400 K": 0.885, "500 K": 0.919, "600 K": 0.939}}, "dielectric_response": {"method": "Perturbation theory in r²SCAN+rVV10 by our DFT code, on a shifted 2×2×2 mesh, with the ions' part from the harmonic modes at Γ. One soft mode can dominate that part in a cell.", "known_error": "These weren't themselves checked against measurements. In 356 oxide cells both constants were a median 2% above those of a method in VASP, whose static constant erred by about 25% against measured oxides. That one was 1.6 to 1.8 times too high for five of nine films with much La or Zr, and only 0.4 to 0.6 of the four highest measured constants, those of Nb₂O₅, SrTa₂O₆, LaLuO₃ and a bismuth borate.", "electronic_dielectric_constant": 4.35, "static_dielectric_constant": 16.6, "mean_born_charges_e": {"O": -2.07, "Sn": 4.09, "Zn": 2.27}}, "notes_on_the_results": {"remarks": ["1 of the 6 melts showed Bragg peaks at first, and ended amorphous only when cooled again, faster."]}, "run_times": ["r²SCAN+rVV10 relaxation, perturbation theory with a field and Allen–Feldman sums in our DFT code (100 atoms): 879 s on 16 vCPUs (AMD EPYC)."]}